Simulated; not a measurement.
{"step": "Ni(tmeda)Cl2* → NiCl2* + tmeda*", "covered_by": "H*, 18 in the cell, or 11.0 a nm²", "abbreviations": {"tmeda": "tetramethylethylenediamine, C6H16N2"}, "face": "NiAl(110)", "about": "Part of a network of reactions for the thermal atomic layer deposition of NiAl on itself. The slab was cut from the crystal at rev-vdW-DF2's lattice (a = 2.881 Å), and is 6.2 Å thick, with its lowest 50% of atoms held and Al and Ni outermost. In rev-vdW-DF2 it had the lowest surface energy of 8 endings of 5 low-index faces that aren't polar, each in its smallest cell, at chemical potentials midway between those of the film's equilibria with its two neighbouring solids. In rev-vdW-DF2's tests of this slab with Cl, CO and an adatom, a finer k-mesh than the energies' moved an energy of adsorption by up to 0.02 eV (1.2%), a wider cell (where the site was the same) by 0.01 eV (1.1%), and more held layers by 0.04 eV (2.9%), where the percentages are of those energies' mean size.", "method": "Plane-wave PAW DFT in our DFT code. rev-vdW-DF2 made the structures and vibrations, from starts that learned potentials proposed, and r²SCAN+rVV10, optB88-vdW and RPBE are single points on those structures. optB88-vdW is close kin to rev-vdW-DF2, so their agreement shows little. RPBE has no dispersion, so it binds large fragments too weakly, to the slab and to each other. A star marks what is adsorbed. Energies are electronic, with no zero-point energy unless they say so. PET-MAD ran with D3 dispersion. The slab is Al56Ni56, with its lowest 56 atoms held, in a cell of 1.64 nm² by 25 Å, with a dipole correction. Its k-mesh is 2×2 shifted for structures and 3×3 for energies, which are extrapolated from a Gaussian smearing of 0.2 eV. Each energy had a search for lower electronic states. rev-vdW-DF2's also tested for a magnet, and the other methods have spin only where it found one. In a bond or a structure the slab's atoms are marked (s) and the layer's (l), and z is from the slab's highest atom under the layer alone. Atoms count as bonded within 1.22 times the sum of their covalent radii plus 0.1 Å, and hollows of different stacking aren't told apart. Wavenumbers are with the slab held still, so by the reduced mass the stretch of a bond to one of its atoms is too low, by up to about half where that atom is much the lighter. The layer is held still too, so the stretch of a heavy atom's bond to one of its light atoms can be several times too low. The layer's copies are spectators, and whatever the equation names is added to them. Every structure has that same count, which stay whole on the slab but are arranged anew, and its energy is taken against the layer alone, as its own search arranged it, which needn't be the lowest way. What is added can squeeze the spectators into the rest of a small cell, which can cost more than on a wide face at this coverage. Only a metal atom that is added, bare or in a complex, may bond to spectators, and not if one of its ligands is their like. Any other bond to one counts as another species, and so as another step. Whether such a layer would form, or last at a process's temperature, isn't tested here. Each reactant and product is at its lowest found, in a cell of its own with the whole layer. But Ni(tmeda)Cl2* was sought by landing the free molecule, so a lower form may lie behind a barrier. A path may pass through such a form, and the values still count from the given one.", "the_layer_alone_in_rev-vdW-DF2": {"copies_by_their_bonds": {"H to 1 Al and 2 Ni": 13, "H to 1 Al and 1 Ni": 3, "H to 2 Al and 1 Ni": 2}}, "search": "The learned potential PET-MAD began 64 scans, and refined the lowest. DFT tried 3 of its lowest paths, and a lower one may exist. Moves between sites, of the spectators too, are taken to be faster than the step.", "known_errors": ["Against 15 barriers of small molecules on Ru, Rh, Ir and NiAl, derived from measurements (three are those of functionals that match molecular beams, one of them RPBE), the mean absolute error was 0.41 eV (46% of the mean size) in rev-vdW-DF2, 0.50 (55%) in r²SCAN+rVV10, 0.35 (39%) in optB88-vdW and 0.16 (18%) in RPBE. On average rev-vdW-DF2 put the 7 from the gas 0.56 eV (77%) too low, the 5 splittings on the surface 0.29 eV (31%) too low and the 3 recombinations 0.28 eV (22%) too high. In rev-vdW-DF2, 29 differences between them of over 0.2 eV (0.87 on average) were 58% off, and 86% had the right sign. So rev-vdW-DF2 missed our pass mark (0.2 eV and 25%, with differences under 50% off and 85% right in sign). RPBE met it. Trends between faces are barely tested. No measured case had a halogen, a precursor or a large ligand, or was on Mo or a silicide.", "In all 26 whole reactions that were checked against tabulated enthalpies (of metal halides, carbonyls and RuO₄), all four methods put the way from the gaseous precursor to the film too far uphill, by a mean 1.6 to 1.9 eV a molecule (47% to 57% of the mean size). Their spread doesn't show this error, and how it's shared among the steps is unknown.", "That check is of clean faces. Among spectators only two values were checked, water's binding among O on Ru and CO's barrier to burning among O on Rh (with 0.44 of a layer, against the measured 0.5), and the mean absolute error was 0.18 eV (20% of the mean size) in rev-vdW-DF2, 0.33 (37%) in r²SCAN+rVV10, 0.18 (21%) in optB88-vdW and 0.27 (30%) in RPBE. These are too few for a pass.", "A lower arrangement may exist. A fragment that is no step's reactant has seldom had such a start.", "Of 161 random states and tops on covered faces, a search twice as long from another seed found one lower by over 0.1 eV for 29 (18%), by 1.12 eV at most, and only a higher one for 25. It found one for 1 of the 2 that had none.", "In 14 random cases with no spin in the narrower cells, VASP's r²SCAN+rVV10 gave the saddles' heights over their two ends within 0.008 eV of this program's on average (1.0% of their mean size), and 0.04 eV at worst."], "outcome": "On the lowest proposed path DFT couldn't converge this step's saddle, so the barrier is only an estimate, which may be too high or too low. The top is no stationary point: DFT relaxed it with its reacting coordinates held where PET-MAD's path was highest, and with springs on any other bond within the adsorbate that was about to part. Its distances from the slab were held too, as a first relaxation slid away from that point or was otherwise unsound. ", "in_rev-vdW-DF2": {"apart": {"Ni(tmeda)Cl2*": "Cl to 1 Al (×2); Ni to a spectator's H"}, "at_the_top": {"bonds_to_the_slab_Å": {"Cl26–Al(s)": [2.35], "Cl27–Al(s)": [2.33]}, "own_bonds_Å": {"Ni1–N6": 2.27, "C2–N6": 1.47, "N6–C7": 1.48, "N6–C11": 1.48, "C11–C14": 1.52, "C14–N17": 1.47, "N17–C18": 1.48, "N17–C22": 1.47, "Ni1–Cl26": 2.3, "Ni1–Cl27": 2.34}, "bader_charge_e": -0.68, "bader_charges_e": {"Ni1": 0.65, "C2": 0.3, "N6": -0.94, "C7": 0.31, "C11": 0.31, "C14": 0.32, "N17": -0.95, "C18": 0.3, "C22": 0.3, "Cl26": -0.73, "Cl27": -0.74}, "work_function_eV": {"the_layer_alone": 4.53, "with_it": 3.45}, "moment_of_the_cell_μB": 1.22, "to_the_nearest_spectators_Å": ["H25–H(l) 1.91", "H5–H(l) 2.00", "H23–H(l) 2.25"]}}, "notes": ["Each method takes the free molecule at its own lowest spin, with 0 unpaired electrons in rev-vdW-DF2, but 2 in r²SCAN+rVV10 and 2 in RPBE. On the surface they all began from rev-vdW-DF2's spin, so one that favours another may bind it too weakly, by up to several tenths of an eV.", "The clean face's top is no saddle.", "The two faces' tops are bound in unlike ways, so their difference includes a change of path."], "doubts": ["The barrier to getting through the layer from the gas has no estimate here, and may be what limits this step."], "run_times": ["a search for a fragment's layers with the learned potential PET-MAD (151 atoms): 2,914 s on 16 vCPUs (AMD EPYC).", "anneals by molecular dynamics, and relaxations with a learned potential, and not DFT (130 atoms): 34 s on one shared H100.", "relaxations with a learned potential, and not DFT (130 atoms): 1 s on one shared H100.", "rev-vdW-DF2 relaxation of a slab in our DFT code, 4 runs (130 atoms): 80 to 413 s each on 16 vCPUs (AMD EPYC, Intel Xeon).", "rev-vdW-DF2 single point on a slab in our DFT code, with a search for lower electronic states, 3 runs (130 atoms): 52 to 1,575 s each on 16 vCPUs (Intel Xeon).", "a search for a fragment's poses with the learned potential PET-MAD (139 atoms): 612 s on 16 vCPUs (AMD EPYC).", "a search for a step's saddles with the learned potential PET-MAD, 2 runs (139 to 157 atoms): 6,671 to 9,308 s each on 16 vCPUs (AMD EPYC, Intel Xeon).", "a search for a fragment's poses among spectators with the learned potential PET-MAD (157 atoms): 668 s on 16 vCPUs (AMD EPYC).", "rev-vdW-DF2 search for a saddle and its ends in our DFT code, with the learned potential PET-MAD choosing the steps (157 atoms): 14,278 s on 16 vCPUs (Intel Xeon).", "r²SCAN+rVV10 single point on a slab in our DFT code, with a search for lower electronic states (130 atoms): 376 s on 16 vCPUs (Intel Xeon).", "optB88-vdW single point on a slab in our DFT code, with a search for lower electronic states (130 atoms): 109 s on 16 vCPUs (Intel Xeon).", "RPBE single point on a slab in our DFT code, with a search for lower electronic states (130 atoms): 45 s on 16 vCPUs (AMD EPYC).", "rev-vdW-DF2 relaxation of a held top in our DFT code, with the learned potential PET-MAD choosing the steps (157 atoms): 256 s on 16 vCPUs (AMD EPYC).", "rev-vdW-DF2 single point on a slab in our DFT code, with a search for lower electronic states (157 atoms): 174 s on 32 vCPUs (AMD EPYC).", "r²SCAN+rVV10 single point on a slab in our DFT code, with a search for lower electronic states (157 atoms): 1,227 s on 32 vCPUs (Intel Xeon).", "optB88-vdW single point on a slab in our DFT code, with a search for lower electronic states (157 atoms): 281 s on 32 vCPUs (Intel Xeon).", "RPBE single point on a slab in our DFT code, with a search for lower electronic states (157 atoms): 140 s on 32 vCPUs (AMD EPYC).", "rev-vdW-DF2 force constants of an adsorbate by finite differences in our DFT code, 5 runs (157 atoms): 1,429 to 6,789 s each on 16 vCPUs (AMD EPYC, Intel Xeon)."]}